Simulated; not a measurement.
{"series": "Scattering at Cu(111), with an ordered layer", "what_changes": "the layer", "about": "These values are gathered from the members' own records, and the series may have further members that aren't given here. A pair of members is compared in the methods that have both. The methods disagree on it if two put it in opposite orders, each by more than any stated margin, and it's otherwise too close to tell if one is within that margin. Signs are counted likewise. A percentage is null where the mean size is within the margin. Agreement between methods doesn't show that they're right.", "quantities": [{"quantity": "drift_lost", "methods_and_checks": [{"for": ["flat and bare"], "about": "Plane-wave PAW DFT in the DFT code gave the probabilities with which the face reflects each Bloch state at the Fermi level of a half-infinite crystal into each other one. Boltzmann's equation then gave what that costs a current along the face, with the crystal's own band velocities and one mean free path for all states. Nothing is fitted. Each face is flat, and was relaxed in r²SCAN in its smallest repeat. All methods share those structures. Faces and their endings were chosen by their geometry, and not by their energies. drift_lost is 0 for a face that keeps every electron's velocity along it, and 1 for a diffuse one, and it passes 1 where electrons are turned back. One minus it is the specularity that gives a thick film the same resistivity under Fuchs' boundary condition on this crystal's own Fermi surface. That isn't the one that the free-electron formula would fit, nor the share that keeps its wavevector. The added resistivity times the thickness is for one such face on a film that is much thicker than the mean free path, and doesn't depend on that path. Both are means over the current's directions in the face, unless one is named. A point defect's cross-section is the rise in drift_lost over the flat bare face's, times the area for each defect. The atoms are frozen. Left out are roughness on scales beyond the cell, any conduction by surface states or by a covering layer itself, collisions while an electron lingers at the face, and a thin film's own quantised bands. This method missed its lab check. The main method differed from 14 measured rises in resistivity of thin single-crystal films, of 6 elemental metals, by a factor of 1.8 on average (all too low), with a guessed roughness or cover and the other face diffuse. In the one magnet it was over fourfold too low. It differed from 12 measured effects of covering or roughening a face by a factor of 2.0 on average, and on differences between one metal's covers did hardly better than predicting none. Nearly all of those measurements are from one laboratory. No compound has a firm check. Earlier calculations of scattering at faces missed too. For adsorbates in eight small cells, a cutoff of 570 eV, a thicker slab and a denser self-consistent mesh each moved drift_lost by at most 1.5%, four times the summed k-points by at most 3% (but one bare face's by 7%), and a deeper and finer relaxation by at most 6%. Cells 1.5 times as wide moved it by at most 3% for four rough faces and by +13% for an oxidised one, and raised four lone adsorbates' cross-sections by 0 to 23%. A smearing of 0.2 eV can itself change a face's reflections. Quantum wave packets, in tight-binding models fitted to DFT, were run on wide unrelaxed films 4 to 10 nm thick, with a lifetime of 15 fs. Their rise over the bulk's resistivity was the following multiple of this model's for the same finite film: 1.07 to 1.4 for rough Cu(111) and Cu(100), 1.4 to 1.6 for rough Rh(111), 1.6 to 2.4 for rough Mo(100), 0.8 to 0.9 for flat Cu(111), 1.2 to 1.3 for flat Rh(111), and 1.6 to 1.9 for flat Mo(100). On flat Cu(100) they gave a rise of 2 to 4%, where this model gives under 0.5%."}, {"for": ["an ordered layer of Co, with one on each of the face's smallest repeats", "an ordered layer of H, with one on each of the face's smallest repeats", "an ordered layer of Ni, with one on each of the face's smallest repeats", "an ordered layer of O, with one on each of the face's smallest repeats"], "about": "Plane-wave PAW DFT in the DFT code gave the probabilities with which the face reflects each Bloch state at the Fermi level of a half-infinite crystal into each other one. Boltzmann's equation then gave what that costs a current along the face, with the crystal's own band velocities and one mean free path for all states. Nothing is fitted. Structures were relaxed in r²SCAN (with rVV10 under a sheet), in cells about 1 nm wide, but for steps and ordered layers. A learned potential first relaxed any defects and roughness, and annealed or melted any cover that was laid at random, which may have ordered. All methods share those structures. Faces and their endings were chosen by their geometry, and not by their energies. drift_lost is 0 for a face that keeps every electron's velocity along it, and 1 for a diffuse one, and it passes 1 where electrons are turned back. One minus it is the specularity that gives a thick film the same resistivity under Fuchs' boundary condition on this crystal's own Fermi surface. That isn't the one that the free-electron formula would fit, nor the share that keeps its wavevector. The added resistivity times the thickness is for one such face on a film that is much thicker than the mean free path, and doesn't depend on that path. Both are means over the current's directions in the face, unless one is named. A point defect's cross-section is the rise in drift_lost over the flat bare face's, times the area for each defect. The atoms are frozen. Left out are roughness on scales beyond the cell, any conduction by surface states or by a covering layer itself, collisions while an electron lingers at the face, and a thin film's own quantised bands. This method missed its lab check. The main method differed from 14 measured rises in resistivity of thin single-crystal films, of 6 elemental metals, by a factor of 1.8 on average (all too low), with a guessed roughness or cover and the other face diffuse. In the one magnet it was over fourfold too low. It differed from 12 measured effects of covering or roughening a face by a factor of 2.0 on average, and on differences between one metal's covers did hardly better than predicting none. Nearly all of those measurements are from one laboratory. No compound has a firm check. Earlier calculations of scattering at faces missed too. For adsorbates in eight small cells, a cutoff of 570 eV, a thicker slab and a denser self-consistent mesh each moved drift_lost by at most 1.5%, four times the summed k-points by at most 3% (but one bare face's by 7%), and a deeper and finer relaxation by at most 6%. Cells 1.5 times as wide moved it by at most 3% for four rough faces and by +13% for an oxidised one, and raised four lone adsorbates' cross-sections by 0 to 23%. A smearing of 0.2 eV can itself change a face's reflections. Quantum wave packets, in tight-binding models fitted to DFT, were run on wide unrelaxed films 4 to 10 nm thick, with a lifetime of 15 fs. Their rise over the bulk's resistivity was the following multiple of this model's for the same finite film: 1.07 to 1.4 for rough Cu(111) and Cu(100), 1.4 to 1.6 for rough Rh(111), 1.6 to 2.4 for rough Mo(100), 0.8 to 0.9 for flat Cu(111), 1.2 to 1.3 for flat Rh(111), and 1.6 to 1.9 for flat Mo(100). On flat Cu(100) they gave a rise of 2 to 4%, where this model gives under 0.5%."}], "members": [{"member": "flat and bare", "r²SCAN": 0.197, "PBEsol": 0.199, "LAK": 0.202}, {"member": "an ordered layer of Co, with one on each of the face's smallest repeats"}, {"member": "an ordered layer of H, with one on each of the face's smallest repeats", "note": "It has one in each 5.5 Å². The layer's amount and order were imposed, and its stability wasn't tested. The layer was given the face's own period, so it can change no wavevector along it, as one with a moiré or with disorder could. On Cu(111) at most one state arrives with each such wavevector, so every such layer has the bare face's value by construction.", "r²SCAN": 0.198, "PBEsol": 0.199, "LAK": 0.203}, {"member": "an ordered layer of Ni, with one on each of the face's smallest repeats"}, {"member": "an ordered layer of O, with one on each of the face's smallest repeats", "note": "It has one in each 5.5 Å². The layer's amount and order were imposed, and its stability wasn't tested. The layer was given the face's own period, so it can change no wavevector along it, as one with a moiré or with disorder could. On Cu(111) at most one state arrives with each such wavevector, so every such layer has the bare face's value by construction.", "r²SCAN": 0.198, "PBEsol": 0.199, "LAK": 0.203}]}]}